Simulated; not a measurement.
{"material": "amorphous Ta₁O₁.₅₂N₀.₆₅ on monolayer WS₂", "family": "amorphous insulators on monolayer channels", "design": {"channel": "WS2", "host": "Ta", "guest": null, "share": 0.1, "nitrogen": 0.3}, "what": "one periodic stack of amorphous Ta₁O₁.₅₂N₀.₆₅ and monolayer WS₂, with two interfaces", "formula": "Ta35W12H8N23O57S24", "method": "A stack is periodic, with one perfect trigonal prismatic sheet of 12 formula units between the two faces of a film of the insulator. The film was melted and quenched alone by the learned potential PET-MAD, with every mass set to 25 u, and four hydrogens on each face, which extra anions balance (two H₂O in an oxide). Restraints kept it within 21 Å, the anions apart, and each hydrogen on an anion near its face. That potential, with D3's dispersion, laid the sheet on the film and set the stack's height. Then r²SCAN+rVV10 relaxed its atoms for up to about eight steps at Γ, and r²SCAN at one other k-point lined up the sheet and the film's middle by the potentials at their atoms. The insulator's edges are medians over 6 cells of the glass alone, which PET-MAD quenched and r²SCAN relaxed. They are from PBE0 with 1/ε∞ of exact exchange, in one snapshot of PET-MAD's zero-point and 300 K vibrations. The sheet is cut from the 2H crystal, as r²SCAN+rVV10 relaxes that. Its edges are the free sheet's in HSE06, each moved as spin–orbit coupling moves r²SCAN's. The code is our DFT code, but for the crystal, the spin–orbit shifts and the glass's ε∞, which are VASP's.", "check_against_measurements": {"summary": "This method failed its check, against 20 barriers for holes by photoemission on MoS₂ and WS₂ of one or more layers. A change of insulator was 1.31 eV off (root mean square), where 0.5 was allowed and predicting no change gives 1.28. The values were 1.0 eV off, and the worst, one each of TiO₂ and ZnO, 2.5 eV. Three changes of channel on silica were 0.95 eV off, against 0.57. Six conduction edges by internal photoemission were from 0.4 eV too low to 1.4 eV too high. These figures are from before hydrogen was tethered to the anions in the melt. The channel's gap, which the barrier for electrons subtracts, is unchecked, as are the density, the permittivity and the bonds.", "properties": {}}, "caveats": ["The barriers rest on the dipoles of the film's faces, which the potential and the assumed amount of hydrogen set, and the standard errors leave that out. The potential feels no long-range field, and nothing keeps a film unpolarised. So a stack's barriers are for the film's middle, between faces whose own can differ by 2 eV. An insulator that is grown on a sheet may meet it quite differently, and its screening of the sheet's gap isn't included.", "A stack has a gap if r²SCAN gives it over 0.3 eV at its one k-point. The others are averaged in, and the mean is unsound if they are the majority.", "By our own rule, a cell is partly crystallised if its cations' strongest Bragg peak is over half a perfect crystal's. Glassy ones have 0.15 to 0.4 of it, and some lie between.", "The hybrid's gaps of these glasses can miss those of real films by about 2 eV either way. Silica's is 9.9 eV against a measured 8.9 (Afanas'ev and Stesmans, 2000).", "The quick quench leaves defects in some films, such as molecules of water, or silicon with under four anions."], "this_stack": {"electron_barrier_ev": 0.709, "hole_barrier_ev": 1.017, "r2scan_gap_at_one_k_point_ev": 2.141}, "mean_of_all_stacks": {"electron_barrier_ev": 0.352, "hole_barrier_ev": 1.37, "percent_with_a_gap": 93.75}, "partly_crystallised": false, "strongest_bragg_peak_of_the_cations": 0.346, "closest_pair_across_without_hydrogen": {"atoms": "S–O", "angstrom": 2.96}, "hydrogens_on_no_anion": 0, "oxygens_with_two_or_more_hydrogens": 0, "quench_ps": 14.1, "structure_from_learned_potential": {"lattice_angstrom": [[10.97, 0.0, 0.0], [-5.485, 9.5, 0.0], [0.0, 0.0, 27.055]], "sites_fractional": [["W", 0.1537, 0.6551, 0.0551], ["S", 0.8203, 0.3227, 0.9991], ["S", 0.8216, 0.3236, 0.1144], ["W", 0.3211, 0.9894, 0.056], ["S", 0.987, 0.6557, 0.9979], ["S", 0.9893, 0.6569, 0.1136], ["W", 0.1551, 0.1565, 0.0565], ["S", 0.8214, 0.8235, 0.9986], ["S", 0.822, 0.8231, 0.114], ["W", 0.3216, 0.4897, 0.056], ["S", 0.9885, 0.1559, 0.999], ["S", 0.9886, 0.1567, 0.1142], ["W", 0.4881, 0.8228, 0.0556], ["S", 0.1545, 0.4883, 0.9981], ["S", 0.1553, 0.4907, 0.1136], ["W", 0.488, 0.3238, 0.0566], ["S", 0.1551, 0.9902, 0.9985], ["S", 0.155, 0.9893, 0.1138], ["W", 0.6551, 0.6565, 0.0562], ["S", 0.3212, 0.3224, 0.9986], ["S", 0.3211, 0.3237, 0.1141], ["W", 0.8217, 0.9897, 0.0565], ["S", 0.4887, 0.6566, 0.9982], ["S", 0.4881, 0.6573, 0.1136], ["W", 0.6549, 0.1569, 0.0569], ["S", 0.3221, 0.8237, 0.9977], ["S", 0.3197, 0.8208, 0.1122], ["W", 0.8215, 0.4899, 0.0565], ["S", 0.4888, 0.1569, 0.999], ["S", 0.4867, 0.156, 0.1144], ["W", 0.9879, 0.8225, 0.056], ["S", 0.6548, 0.4896, 0.9987], ["S", 0.6549, 0.4904, 0.1142], ["W", 0.9879, 0.323, 0.0565], ["S", 0.6558, 0.9915, 0.9987], ["S", 0.6536, 0.9891, 0.1139], ["Ta", 0.1305, 0.7351, 0.4119], ["O", 0.9228, 0.5522, 0.5523], ["N", 0.7909, 0.6866, 0.6795], ["Ta", 0.8792, 0.2856, 0.832], ["O", 0.7037, 0.457, 0.48], ["Ta", 0.4479, 0.7661, 0.4778], ["Ta", 0.856, 0.8712, 0.5487], ["O", 0.1685, 0.6329, 0.3659], ["O", 0.426, 0.3052, 0.3378], ["O", 0.1826, 0.5923, 0.269], ["O", 0.406, 0.1722, 0.6391], ["Ta", 0.2585, 0.2221, 0.2998], ["O", 0.5873, 0.592, 0.7805], ["Ta", 0.0972, 0.2577, 0.5662], ["O", 0.2314, 0.9415, 0.5082], ["N", 0.4579, 0.9241, 0.6513], ["O", 0.4472, 0.0754, 0.8166], ["O", 0.9838, 0.3649, 0.3226], ["O", 0.4542, 0.1379, 0.4127], ["N", 0.6597, 0.573, 0.3943], ["O", 0.7007, 0.671, 0.3082], ["O", 0.707, 0.4404, 0.7461], ["Ta", 0.8678, 0.4524, 0.4884], ["O", 0.9897, 0.6911, 0.7316], ["O", 0.6859, 0.0526, 0.5921], ["N", 0.79, 0.1066, 0.6939], ["Ta", 0.7834, 0.9896, 0.747], ["Ta", 0.0983, 0.7632, 0.5375], ["N", 0.0425, 0.6531, 0.4734], ["O", 0.7168, 0.8145, 0.5953], ["O", 0.1706, 0.9254, 0.4066], ["O", 0.8338, 0.1063, 0.8033], ["N", 0.5785, 0.2323, 0.2641], ["Ta", 0.6251, 0.669, 0.6451], ["O", 0.3209, 0.862, 0.7357], ["O", 0.3279, 0.8311, 0.4396], ["O", 0.0075, 0.0608, 0.5563], ["O", 0.5485, 0.1715, 0.5117], ["Ta", 0.245, 0.395, 0.453], ["N", 0.1186, 0.3458, 0.5054], ["O", 0.8253, 0.84, 0.7681], ["Ta", 0.5812, 0.2678, 0.7725], ["N", 0.9402, 0.2961, 0.8939], ["O", 0.5014, 0.508, 0.6905], ["N", 0.2114, 0.7179, 0.5762], ["O", 0.2066, 0.1972, 0.4411], ["N", 0.007, 0.4509, 0.7945], ["Ta", 0.9755, 0.7262, 0.6519], ["N", 0.9672, 0.7953, 0.5811], ["O", 0.9875, 0.564, 0.6442], ["O", 0.45, 0.6796, 0.54], ["O", 0.1819, 0.7697, 0.8249], ["N", 0.3622, 0.0294, 0.3119], ["Ta", 0.2765, 0.9523, 0.7939], ["O", 0.5785, 0.9118, 0.7632], ["Ta", 0.5162, 0.1859, 0.3443], ["Ta", 0.6757, 0.0906, 0.5253], ["O", 0.6459, 0.8143, 0.6968], ["Ta", 0.4039, 0.4682, 0.7543], ["O", 0.4151, 0.934, 0.2101], ["Ta", 0.1975, 0.4997, 0.3279], ["O", 0.444, 0.6832, 0.6427], ["O", 0.2303, 0.3718, 0.2858], ["N", 0.5937, 0.0016, 0.4527], ["O", 0.1788, 0.3897, 0.3876], ["O", 0.7822, 0.7292, 0.5005], ["O", 0.722, 0.3831, 0.3512], ["Ta", 0.6284, 0.5793, 0.4621], ["Ta", 0.4617, 0.7992, 0.7116], ["O", 0.9525, 0.687, 0.3755], ["N", 0.2734, 0.3194, 0.5943], ["O", 0.6898, 0.8912, 0.3606], ["O", 0.0024, 0.0883, 0.7361], ["N", 0.1547, 0.0288, 0.8151], ["N", 0.1023, 0.0938, 0.3361], ["O", 0.4371, 0.4513, 0.4726], ["N", 0.6978, 0.2845, 0.8312], ["N", 0.2233, 0.3495, 0.792], ["O", 0.6617, 0.1346, 0.3489], ["O", 0.0056, 0.315, 0.6125], ["Ta", 0.6599, 0.1229, 0.6566], ["Ta", 0.7737, 0.6539, 0.756], ["O", 0.5656, 0.5006, 0.6058], ["O", 0.2781, 0.0674, 0.736], ["Ta", 0.4026, 0.7851, 0.5874], ["O", 0.4072, 0.6123, 0.3414], ["O", 0.3609, 0.6166, 0.741], ["O", 0.892, 0.5773, 0.2793], ["Ta", 0.8426, 0.2823, 0.3684], ["O", 0.9104, 0.9398, 0.4288], ["O", 0.4391, 0.3134, 0.7818], ["O", 0.5534, 0.1489, 0.716], ["Ta", 0.408, 0.0795, 0.2456], ["Ta", 0.7957, 0.5794, 0.3374], ["O", 0.7759, 0.9818, 0.5054], ["N", 0.8303, 0.2919, 0.529], ["O", 0.8725, 0.1522, 0.4043], ["Ta", 0.406, 0.344, 0.6398], ["Ta", 0.0914, 0.0423, 0.4027], ["N", 0.4636, 0.9155, 0.5311], ["Ta", 0.1761, 0.1673, 0.7613], ["Ta", 0.0186, 0.6247, 0.7922], ["Ta", 0.8967, 0.4025, 0.5995], ["N", 0.1542, 0.8883, 0.6579], ["Ta", 0.7386, 0.9649, 0.4287], ["Ta", 0.5938, 0.6936, 0.3611], ["O", 0.898, 0.4047, 0.4233], ["N", 0.5917, 0.7439, 0.4401], ["O", 0.862, 0.6287, 0.8166], ["Ta", 0.4156, 0.0288, 0.4717], ["Ta", 0.336, 0.9999, 0.6775], ["O", 0.2788, 0.1511, 0.2368], ["O", 0.2992, 0.593, 0.4554], ["N", 0.7292, 0.309, 0.6318], ["O", 0.2904, 0.2975, 0.7034], ["H", 0.9818, 0.5848, 0.2712], ["H", 0.6744, 0.3102, 0.2534], ["H", 0.4834, 0.9232, 0.1913], ["H", 0.1914, 0.5655, 0.236], ["H", 0.1532, 0.386, 0.7927], ["H", 0.9868, 0.3115, 0.927], ["H", 0.6359, 0.2239, 0.8596], ["H", 0.0975, 0.0091, 0.8463]]}, "structure_after_r2scan": {"lattice_angstrom": [[10.97, 0.0, 0.0], [-5.485, 9.5, 0.0], [0.0, 0.0, 27.055]], "sites_fractional": [["W", 0.0957, 0.613, 0.0677], ["S", 0.7624, 0.2797, 0.0104], ["S", 0.764, 0.2805, 0.1266], ["W", 0.2627, 0.9461, 0.0687], ["S", 0.9287, 0.6129, 0.01], ["S", 0.93, 0.6133, 0.1262], ["W", 0.0969, 0.1137, 0.0684], ["S", 0.7633, 0.7797, 0.0102], ["S", 0.7635, 0.7802, 0.1263], ["W", 0.2633, 0.4469, 0.0681], ["S", 0.9304, 0.1134, 0.0101], ["S", 0.93, 0.1133, 0.1263], ["W", 0.4293, 0.7799, 0.0681], ["S", 0.0963, 0.4462, 0.0101], ["S", 0.0963, 0.4469, 0.126], ["W", 0.4296, 0.281, 0.0688], ["S", 0.097, 0.9469, 0.0105], ["S", 0.096, 0.9464, 0.1266], ["W", 0.5965, 0.6136, 0.0684], ["S", 0.2635, 0.2801, 0.0103], ["S", 0.2626, 0.2811, 0.1264], ["W", 0.764, 0.9467, 0.068], ["S", 0.4301, 0.6136, 0.0102], ["S", 0.4295, 0.6136, 0.1264], ["W", 0.597, 0.1137, 0.0688], ["S", 0.263, 0.7806, 0.0101], ["S", 0.261, 0.7774, 0.1258], ["W", 0.7629, 0.4465, 0.0685], ["S", 0.4299, 0.1137, 0.011], ["S", 0.4299, 0.1145, 0.1267], ["W", 0.9299, 0.7799, 0.0683], ["S", 0.5961, 0.4466, 0.0105], ["S", 0.5968, 0.4476, 0.1267], ["W", 0.9295, 0.2796, 0.0682], ["S", 0.5967, 0.9474, 0.0104], ["S", 0.5977, 0.9461, 0.1258], ["Ta", 0.1583, 0.746, 0.408], ["O", 0.9533, 0.5668, 0.5483], ["N", 0.8014, 0.698, 0.6757], ["Ta", 0.8685, 0.2899, 0.8277], ["O", 0.7367, 0.4755, 0.4765], ["Ta", 0.4738, 0.7777, 0.473], ["Ta", 0.8786, 0.8885, 0.5463], ["O", 0.192, 0.6388, 0.3632], ["O", 0.4618, 0.3325, 0.3341], ["O", 0.2178, 0.6072, 0.266], ["O", 0.4237, 0.1777, 0.6363], ["Ta", 0.29, 0.2277, 0.2977], ["O", 0.5865, 0.6063, 0.7739], ["Ta", 0.1186, 0.2738, 0.5633], ["O", 0.2439, 0.9523, 0.5027], ["N", 0.4612, 0.9335, 0.6526], ["O", 0.4484, 0.0842, 0.8224], ["O", 0.0151, 0.3769, 0.3184], ["O", 0.4886, 0.1565, 0.4056], ["N", 0.6962, 0.5948, 0.3908], ["O", 0.7294, 0.6851, 0.304], ["O", 0.687, 0.4432, 0.7408], ["Ta", 0.898, 0.4651, 0.4843], ["O", 0.9883, 0.6901, 0.7301], ["O", 0.6479, 0.0352, 0.5864], ["N", 0.8005, 0.1049, 0.6831], ["Ta", 0.7948, 0.9969, 0.7403], ["Ta", 0.1208, 0.7764, 0.5357], ["N", 0.0758, 0.6625, 0.47], ["O", 0.7428, 0.8376, 0.5937], ["O", 0.2119, 0.9459, 0.4064], ["O", 0.8414, 0.1217, 0.7937], ["N", 0.6012, 0.2445, 0.2554], ["Ta", 0.6378, 0.682, 0.6393], ["O", 0.33, 0.8731, 0.7363], ["O", 0.3605, 0.8453, 0.4311], ["O", 0.0294, 0.0774, 0.5542], ["O", 0.5591, 0.1817, 0.5043], ["Ta", 0.2733, 0.4085, 0.4509], ["N", 0.1383, 0.3563, 0.5012], ["O", 0.8321, 0.8487, 0.765], ["Ta", 0.5652, 0.2698, 0.7696], ["N", 0.9105, 0.2905, 0.8916], ["O", 0.5054, 0.5212, 0.683], ["N", 0.2467, 0.7583, 0.5767], ["O", 0.2452, 0.2148, 0.4405], ["N", 0.9982, 0.4631, 0.7951], ["Ta", 0.9877, 0.7428, 0.6506], ["N", 0.9899, 0.8103, 0.5797], ["O", 0.0014, 0.5803, 0.6414], ["O", 0.486, 0.7131, 0.5379], ["O", 0.1828, 0.7795, 0.8276], ["N", 0.38, 0.0652, 0.3076], ["Ta", 0.287, 0.9561, 0.7947], ["O", 0.5899, 0.9225, 0.7582], ["Ta", 0.5474, 0.2116, 0.3385], ["Ta", 0.6856, 0.1045, 0.5185], ["O", 0.6529, 0.816, 0.6947], ["Ta", 0.4056, 0.474, 0.7475], ["O", 0.4159, 0.9234, 0.2166], ["Ta", 0.2274, 0.5078, 0.3241], ["O", 0.466, 0.7083, 0.636], ["O", 0.2616, 0.381, 0.2844], ["N", 0.628, 0.0269, 0.4469], ["O", 0.2087, 0.4036, 0.386], ["O", 0.8074, 0.7438, 0.4989], ["O", 0.7536, 0.4035, 0.3435], ["Ta", 0.6598, 0.596, 0.4585], ["Ta", 0.4707, 0.8064, 0.7081], ["O", 0.9855, 0.7109, 0.3728], ["N", 0.2971, 0.3304, 0.5893], ["O", 0.7233, 0.9084, 0.3578], ["O", 0.0109, 0.0898, 0.7266], ["N", 0.1507, 0.0231, 0.8043], ["N", 0.1354, 0.1079, 0.3372], ["O", 0.4684, 0.4706, 0.4697], ["N", 0.6919, 0.298, 0.8254], ["N", 0.2145, 0.3484, 0.781], ["O", 0.6907, 0.1535, 0.3403], ["O", 0.0341, 0.3399, 0.6093], ["Ta", 0.6654, 0.1316, 0.6544], ["Ta", 0.7722, 0.6589, 0.752], ["O", 0.5886, 0.5148, 0.6011], ["O", 0.3345, 0.1076, 0.7398], ["Ta", 0.4438, 0.8314, 0.5833], ["O", 0.4362, 0.6265, 0.339], ["O", 0.3598, 0.6218, 0.7351], ["O", 0.9373, 0.6084, 0.2767], ["Ta", 0.8699, 0.2929, 0.3629], ["O", 0.9449, 0.963, 0.4317], ["O", 0.4363, 0.3336, 0.7851], ["O", 0.5773, 0.1619, 0.7144], ["Ta", 0.4267, 0.0924, 0.2399], ["Ta", 0.8299, 0.6007, 0.3326], ["O", 0.7904, 0.9919, 0.5044], ["N", 0.8465, 0.3007, 0.5265], ["O", 0.9028, 0.1649, 0.3981], ["Ta", 0.4302, 0.3545, 0.6344], ["Ta", 0.1257, 0.0578, 0.4038], ["N", 0.4711, 0.9268, 0.5179], ["Ta", 0.1839, 0.1708, 0.7531], ["Ta", 0.0171, 0.6388, 0.7934], ["Ta", 0.9168, 0.4181, 0.5977], ["N", 0.1542, 0.914, 0.6672], ["Ta", 0.7692, 0.9804, 0.426], ["Ta", 0.6244, 0.7106, 0.3573], ["O", 0.9164, 0.412, 0.4188], ["N", 0.6208, 0.7595, 0.4355], ["O", 0.852, 0.6345, 0.8138], ["Ta", 0.4248, 0.0361, 0.4636], ["Ta", 0.3436, 0.0116, 0.679], ["O", 0.2973, 0.1637, 0.2314], ["O", 0.3207, 0.6051, 0.455], ["N", 0.7446, 0.3168, 0.6274], ["O", 0.3097, 0.3027, 0.6978], ["H", 0.0264, 0.6138, 0.269], ["H", 0.6991, 0.3175, 0.2445], ["H", 0.4841, 0.8961, 0.2084], ["H", 0.2282, 0.5834, 0.2327], ["H", 0.1424, 0.3804, 0.7773], ["H", 0.9628, 0.3175, 0.924], ["H", 0.6357, 0.261, 0.8573], ["H", 0.0622, 0.9772, 0.8254]]}, "definitions": "The barrier for holes is the channel's valence edge less the insulator's, and that for electrons is the insulator's conduction edge less the channel's. By our own rule, the glass's valence edge passes over one filled level for every 20 anions, which in oxides usually puts it 0.2 to 0.7 eV under the highest, and with nitrogen can put it further. Its conduction edge passes over up to as many empty levels that are spread over fewer than ten atoms.", "run_times": ["r²SCAN and HSE06 on the channel in our DFT code, 2 runs (3 to 12 atoms): 22 to 28 s each on 16 vCPUs (AMD EPYC, Intel Xeon).", "melt, quench and vibrations of the glass with PET-MAD, 6 runs (98 atoms): 1,614 to 2,679 s each on 4 vCPUs (AMD EPYC).", "r²SCAN relaxation of the glass in our DFT code, 6 runs (98 atoms): 198 to 735 s each on 16 vCPUs (AMD EPYC, Intel Xeon).", "levels of the glass in our DFT code, once with HSE06 and twice with dielectric-dependent PBE0, 6 runs (98 atoms): 195 to 745 s each on 16 vCPUs (AMD EPYC, Intel Xeon).", "melt and quench of the film with PET-MAD, 16 runs (123 atoms): 758 to 1,588 s each on 4 vCPUs (AMD EPYC, Intel Xeon).", "relaxation of the sheet on the film with PET-MAD and D3, 16 runs (159 atoms): 394 to 850 s each on 4 vCPUs (AMD EPYC).", "r²SCAN+rVV10 relaxation of the stack in our DFT code, 16 runs (159 atoms): 65 to 142 s each on 16 vCPUs (AMD EPYC, Intel Xeon)."]}